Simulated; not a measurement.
{"formula": "YAl", "space_group": "Pbcm", "property": "optical response and colour of a metal", "method": {"name": "r²SCAN", "program": "dft", "known_error": "In our tests on 21 metals, its reflectance near 633 nm missed the measured one by 4 percentage points in the median, but by 19 to 28 in copper, TiN and AuAl₂, and in an earlier test by 38 in VN."}, "notes": ["The spectrum is that of independent particles, without local fields or spin–orbit coupling. The free electrons' damping isn't calculated, but taken as 0.1 eV. The transitions between bands are smeared by 0.1 eV, and their lifetimes, which would smooth peaks and dips, are left out.", "A reflectance is a flat surface's at normal incidence, and the colour is that of its mirror reflection in daylight. They and ε are means over polarisations. The film is free-standing and has that mean ε, and the sunlight is AM1.5G. The sphere is far smaller than the wavelength, and a value for a range is a mean over photon energy.", "The lowest plasmon is taken as the first energy at which ε₁ rises through zero with an ε₂ under 2, or under 5 if that zero is sharp. The strongest peak of energy loss can lie far higher. Over 8 eV ε₁ often grazes zero, so the plasmon can be many eV wide, and another zero could have counted. Its energy hasn't been tested against measurement."], "values": {"unscreened_plasma_energy_of_free_electrons_eV": 2.13, "least_unscreened_plasma_energy_over_polarisations_eV": 1.49, "polarisation_of_plasmon_and_onset": "along c", "lowest_plasmon_eV": 13.55, "interband_onset_eV": null, "reflectance_percent": {"450 nm": 49, "550 nm": 52, "633 nm": 55, "650 nm": 56}, "permittivity_at_633_nm": {"ε1": -2.6, "ε2": 19}, "interband_ε2": {"0.5 eV": 62, "0.75 eV": 43, "1 eV": 42, "1.25 eV": 32, "1.5 eV": 30, "2 eV": 18, "3 eV": 12, "5 eV": 7.8}, "plasmonic_quality_−ε1/ε2_at_633_nm": 0.14, "colour_CIELAB": {"L*": 78, "a*": 1, "b*": 4, "C*": 4}, "sunlight_absorbed_by_an_opaque_piece_percent": 43, "daylight_through_a_10_nm_film_percent": 27, "width_of_hyperbolic_range_eV": 0.0, "absorption_of_a_small_sphere_in_water_um2_per_um3": {"400 to 700 nm": 18, "700 to 1350 nm": 4.7}, "mean_interband_ε2_from_800_to_2500_nm": 40}, "structure": {"cell": {"a": 5.846, "b": 11.43, "c": 5.638}, "sites": [["Y", "4d", 0.0997, 0.1666, 0.25], ["Y", "4d", 0.3368, 0.4841, 0.25], ["Al", "4c", 0.5685, 0.25, 0], ["Al", "4d", 0.1631, 0.9004, 0.25]], "relaxed_in": "r²SCAN", "starting_structure": "a calculated one from the Alexandria database"}, "ground_state": {"method": "r²SCAN", "program": "dft", "energy_above_hull_meV_per_atom": 0, "magnetic_order": "none"}, "notes_on_the_results": {"notes": ["The free electrons' plasma energy is 2.13 eV (1.5 along a, 2.0 along b and 2.7 along c). The plasmon is given for light polarised along c, where the crystal conducts best. That polarisation's ε₁ first rises through zero at 0.75 eV, but with an ε₂ of 42 that is too damped to count as a plasmon. The lowest zero that is sharp, or has little loss, is the plasmon at 13.55 eV.", "For light polarised along c, the ε₂ of the transitions between bands is already over 1 at 0.3 eV, the lowest energy that is looked at, so no onset is given. A clear window, in which it stays under 1 just above the plasmon, is looked for only where the plasmon lies under 5 eV.", "At 633 nm, depending on the polarisation, it reflects 58% along a, 51% along b and 57% along c, a contrast of 7 points.", "The absorption of a small sphere of it in water has no strong, clear peak between 0.5 and 5 eV, but rises to 69 μm² per μm³ by 5 eV. The sphere's plasmon needs ε₁ near −3.5 and a small ε₂.", "From 1.05 eV to 1.55 eV, ε₁ is negative for one polarisation and positive for another, and that is the widest of several such stretches. But to count as hyperbolic it has to be larger in size than ε₂ in both, and no such range is 0.05 eV wide. Within that stretch it comes nearest at 1.20 eV, where ε is 9.4 + 31i along a, 1.5 + 37i along b and −6.2 + 32i along c."]}, "run_times": {"this_property": ["r²SCAN single point with independent-particle optics (16 atoms, 180 k-points, 90-point k-mesh for the optics, 203 bands, k·p interpolation between the k-points): 50 s on 16 vCPUs (Intel Xeon)."]}}